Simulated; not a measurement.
{"formula": "Y2O3", "space_group": "Ia-3", "property": "a dopant's or impurity's charge states, levels and formation energy", "of": {"defect": "Be on Y's site", "site": ["Y", "8a", 0, 0, 0]}, "series": ["Guests on Y's site in Y2O3 (Ia-3)", "Be on Y's site in different crystals"], "results": {"r²SCAN": {"method": {"name": "r²SCAN supercell at one k-point, searched from several starting structures in PBEsol, corrected for its size, and set against HSE06's band edges, with the energies of the states that are stable or nearly so from a larger supercell of 160 atoms", "program": "VASP 6.6.1 for the supercells and the alignment of the band edges, and our DFT code for the host's permittivities, gap in HSE06 and competing phases, with our own scripts for the search, the relaxations and the size correction", "known_error": "As it's run here, 23 levels of single acceptors were 0.20 eV from measured ones on average, or 48% of their mean depth, and mostly too deep. It gave no value for 1 more, which may be the harder ones. The tests of the method as it's run here weren't blind: the calculation, and our rules for which values count, were refined after results on those cases had been seen, though nothing was fitted to them. With earlier builds and no larger supercell, a blind test missed our pass mark on 15 acceptors, whose depths were 0.20 eV from measured ones on average (75% of the mean depth), and mostly too large. Localised holes have come out as much as 0.8 eV too deep, which for Zn in Ga₂O₃ was 108% of the measured depth. Formation energies were checked only for 8 interstitial 3d metals in Si, and were 0.43 eV (16%) from measured ones on average, and mostly too low.", "formation_energies": "They are VASP's, all shifted by under 0.01 eV, which is our DFT code's difference from it on single points at a charge of −1, each with its own elements. That is because VASP's PAW files here are lighter."}, "values": {"host_band_gap_in_HSE06_eV": 5.65, "stable_charges": null, "transition_levels": [{"charges": "+3/+2", "above_valence_band_eV": 0.73, "below_conduction_band_eV": 4.93}, {"charges": "+2/+1", "above_valence_band_eV": null, "below_conduction_band_eV": null}, {"charges": "+1/0", "above_valence_band_eV": null, "below_conduction_band_eV": null}, {"charges": "0/-1", "rests_on": "the carrier's orbital in the distorted cell without it, which avoids self-interaction", "above_valence_band_eV": 1.53, "below_conduction_band_eV": 4.12, "kind": "hole localised at the defect"}], "formation_energy_with_fermi_level_at_valence_band_top_eV": {"+3": 1.11, "+2": 1.84, "+1": null, "0": 3.6, "-1": 5.13}, "formation_energy_with_fermi_level_in_mid_gap_eV": 2.31, "growth_for_these_energies": {"favours_the_defect": "most", "chemical_potentials_from_elements_at_0_K_eV": {"Be": -4.85, "Y": -8.04}, "in_equilibrium_with": ["O₂ gas at 1000 K and 1 bar", "solid BeO from the Materials Project"]}, "unpaired_electrons": {"+3": 0, "+2": 1, "+1": 0, "0": 1, "-1": 0}, "capture_of_a_carrier": {"charge_before": 0, "captures": "electron", "zero_phonon_line_eV": 4.12, "relaxation_energy_eV": 1.09, "mean_phonon_energy_meV": 50, "huang_rhys_factor": 21.9, "classical_barrier_to_nonradiative_capture_eV": 2.11, "emission_peak_if_radiative_eV": 3.03, "emission_width_at_300_K_eV": 0.63}}, "bader_charges": {"method": "Bader's partition of r²SCAN's density in our DFT code, on VASP's structures and spins, in units of e. They are usually much smaller than formal charges.", "by_the_cell's_charge": {"+3": {"guest": 1.76, "atom_that_it_replaces": 2.22, "nearest_neighbours": [{"element": "O", "count": 4, "mean_charge": -1.23, "in_the_perfect_crystal": -1.47}]}, "+2": {"guest": 1.76, "atom_that_it_replaces": 2.22, "nearest_neighbours": [{"element": "O", "count": 4, "in_the_perfect_crystal": -1.47}]}, "−1": {"guest": 1.75, "atom_that_it_replaces": 2.22, "nearest_neighbours": [{"element": "O", "count": 3, "mean_charge": -1.59, "in_the_perfect_crystal": -1.47}]}}}, "second_code": {"method": "Our DFT code repeated the stable states in r²SCAN as single points on VASP's structures and spins, with its own PAW files and its own energies of the elements. It then searched each for a lower electronic state, with the spin free and the atoms held. The structures, the band edges, any change in a larger supercell and any hydrogen-like estimate are taken from the first calculation, so those aren't checked. For a localised carrier only the closed shell at its structure was repeated, since its energy is taken from that.", "levels_above_valence_band": {"(+3/+2)": {"VASP_eV": 0.73, "dft_eV": 0.76, "difference_as_percent_of_the_gap": 0.7}, "(0/−1)": {"VASP_eV": 1.53, "dft_eV": 1.53, "difference_as_percent_of_the_gap": -0.1}}, "formation_energy_from_the_elements_in_mid_gap": {"VASP_eV": 5.5, "dft_eV": 5.5, "difference_as_percent": 0.0}, "search_by_charge": {"+3": "It found no state more than 0.05 eV lower.", "+2": "It found no state more than 0.05 eV lower.", "−1": "It found no state more than 0.05 eV lower."}}, "g0w0": {"method": "Our DFT code ran G₀W₀ from r²SCAN, without spin–orbit coupling, on the host's own cell, with a k-mesh of 2×2×2, and on the defect's closed shells, with the supercell's 80 sites and one k-point. A closed shell's quasiparticle gives the level with the atoms held, and our own code corrects that for the cell's size, taking its charge as a point. VASP's energy of the relaxation that follows is added where an electron leaves, and subtracted where one arrives. A level that takes several electrons at once is the mean of its steps. These levels weren't converged in the cell's size or checked against measurements, and a d or f level can depend strongly on the functional from which G₀W₀ starts.", "host's_gap_eV": 6.19, "levels": {"(+3/+2)": {"r²SCAN's_level_as_percent_of_HSE06's_gap": 13, "G₀W₀'s_level_above_its_valence_band_eV": 1.21, "as_percent_of_its_gap": 19, "steps": [{"from_charge": 3, "to_charge": 2, "G₀W₀'s_level_with_the_atoms_held_eV": 4.28, "r²SCAN's_relaxation_energy_eV": 3.08, "change_in_a_larger_supercell_eV": 0.01}]}}}}, "HSE06": {"method": {"name": "HSE06 supercell at one k-point, with the atoms relaxed from where r²SCAN left them after a search in PBEsol, and corrected for its size, with r²SCAN's changes of energy in a larger supercell of 160 atoms", "program": "Our DFT code, after the semilocal runs in VASP 6.6.1, with our own scripts for the search, the relaxations and the size correction", "known_error": "As it's run here, 22 levels of single acceptors were 0.12 eV from measured ones on average, or 29% of their mean depth. It gave no value for 2 more, which may be the harder ones. The tests of the method as it's run here weren't blind: the calculation, and our rules for which values count, were refined after results on those cases had been seen, though nothing was fitted to them. It usually binds a localised hole less deeply than the study in r²SCAN does."}, "values": {"host_band_gap_eV": 5.65, "stable_charges": null, "transition_levels": [{"charges": "+3/+2", "above_valence_band_eV": 0.97, "below_conduction_band_eV": 4.68}, {"charges": "+2/+1", "above_valence_band_eV": null, "below_conduction_band_eV": null}, {"charges": "+1/-1", "above_valence_band_eV": null, "below_conduction_band_eV": null}]}}, "DD-RSH-CAM": {"method": {"name": "DD-RSH-CAM supercell at one k-point, with the atoms relaxed from where r²SCAN left them after a search in PBEsol, and from its own state with a further hole, and corrected for its size, with r²SCAN's changes of energy in a larger supercell of 160 atoms", "program": "Our DFT code, after the semilocal runs in VASP 6.6.1, with our own scripts for the search, the relaxations and the size correction", "known_error": "As it's run here, 20 levels of single acceptors were 0.53 eV from measured ones on average, or 122% of their mean depth, and mostly too deep. We count that as a miss. It gave no value for 4 more, which may be the harder ones. The tests of the method as it's run here weren't blind: the calculation, and our rules for which values count, were refined after results on those cases had been seen, though nothing was fitted to them. Localised holes have come out over 1 eV too deep, which for Li in MgO is over 150% of the measured depth."}, "values": {"host_band_gap_eV": 7.08, "stable_charges": null, "transition_levels": [{"charges": "+3/+2", "above_valence_band_eV": 1.97, "below_conduction_band_eV": 5.11}, {"charges": "+2/0", "above_valence_band_eV": null, "below_conduction_band_eV": null}, {"charges": "0/-1", "above_valence_band_eV": 2.55, "below_conduction_band_eV": 4.53}], "capture_of_a_carrier": {"charge_before": 0, "captures": "electron", "zero_phonon_line_eV": 4.53, "relaxation_energy_eV": 1.37, "mean_phonon_energy_meV": 49, "huang_rhys_factor": 27.7, "classical_barrier_to_nonradiative_capture_eV": 1.83, "emission_peak_if_radiative_eV": 3.16, "emission_width_at_300_K_eV": 0.71}}}}, "formation_energy_from_the_elements_in_mid_gap": {"about": "The guest comes from its element at 0 K, and any atom that it replaces returns to its own, so no compound limits their chemical potentials. The Fermi level is in the middle of HSE06's gap, and each method has its own lowest charge there. The elements have r²SCAN's structures and magnetic orders in each method, but for weak moments and moves worth under 0.05 eV, and any change that r²SCAN found in a larger supercell is added in each, unless the notes on HSE06 say otherwise. Unless it's noted otherwise, the r²SCAN and rev-vdW-DF2 values are VASP's, shifted by our DFT code's difference from it on single points in r²SCAN. The HSE06 value comes from the same code and supercells as its levels, with no dispersion forces. The rev-vdW-DF2 value comes from single points in VASP on r²SCAN's structures and spins, at each charge within 0.5 eV of the lowest in r²SCAN. HSE06's and rev-vdW-DF2's formation energies haven't been checked against measurements. HSE06's value rests on elemental Y, and a hybrid is poorly suited to a metal with partly filled d bands.", "r²SCAN": {"program": "VASP, shifted towards our DFT code", "charge": -1, "energy_eV": 5.5}, "HSE06": {"program": "our DFT code", "charge": -1, "energy_eV": 5.4, "by_charge_with_fermi_level_at_valence_band_top_eV": {"−1": 8.23}}, "rev-vdW-DF2": {"program": "VASP, shifted towards our DFT code", "charge": -1, "energy_eV": 5.15}, "agreement": {"on_the_sign": "they agree", "spread_eV": 0.35, "spread_as_percent_of_the_mean_size": 7}}, "explaining_quantities": {"about": "These are for the first supercell, and the charges that came out stable, except those whose energy is only an estimate. Each functional relaxes from the last one's structure, and stops once it's predicted to gain under 8 meV more (16 in r²SCAN, after its first step), so distances may be a few hundredths of an Å off its own minimum, or still the last one's. One k-point can split bonds that should be equal, by as much as 6% for a soft centre in a narrow gap, and so a splitting of that size doesn't show a real distortion. A guest's move off its site may be false too. Orbitals are Kohn–Sham ones at the supercell's one k-point, which misses the band edges, and count from that functional's own valence-band top with no correction for the cell's charge, so they aren't transition levels. The nearest atoms needn't all be bonded.", "host_band_edges_on_r²SCAN's_structure_with_the_mean_potentials_aligned": {"r²SCAN": {"valence_band_top_eV": 0.0, "conduction_band_bottom_eV": 4.67}, "HSE06": {"valence_band_top_eV": -0.74, "conduction_band_bottom_eV": 4.92}}, "host_static_permittivity_in_r²SCAN_principal_values": [12.8, 12.8, 12.8], "r²SCAN": {"moments_and_shares": "within VASP's atomic spheres", "nearest_atoms_of_the_replaced_atom_Å": {"O": [2.28, 2.28, 2.28, 2.28, 2.28, 2.28]}, "by_charge": {"+3": {"is_settled": false, "nearest_atoms_Å": {"O": [1.65, 1.65, 1.66, 1.93, 2.77, 2.78]}, "guest_off_its_site_Å": 0.92, "largest_move_of_a_host_atom_Å": 2.04, "the_cell's_moment_μB": 0, "highest_filled_orbital": {"eV": -0.08, "percent_on_the_guest": 0}, "lowest_empty_orbital": {"eV": 2.91, "percent_on_the_guest": 0}}, "+2": {"is_settled": false, "nearest_atoms_Å": {"O": [1.67, 1.68, 1.7, 1.8, 2.67], "Y": [2.84]}, "guest_off_its_site_Å": 0.83, "largest_move_of_a_host_atom_Å": 1.69, "the_cell's_moment_μB": 1, "moment_on_the_guest_μB": -0.01, "highest_filled_orbital": {"eV": -0.01, "percent_on_the_guest": 0}, "lowest_empty_orbital": {"eV": 0.91, "percent_on_the_guest": 0}}, "0": {"is_settled": false, "nearest_atoms_Å": {"O": [1.6, 1.6, 1.61, 3.26], "Y": [2.74, 2.8]}, "guest_off_its_site_Å": 1.07, "largest_move_of_a_host_atom_Å": 0.35, "percent_of_the_trapped_carrier_on_the_guest": 0}, "-1": {"is_settled": false, "nearest_atoms_Å": {"O": [1.6, 1.6, 1.62, 3.27], "Y": [2.75, 2.81]}, "guest_off_its_site_Å": 1.05, "largest_move_of_a_host_atom_Å": 0.34, "the_cell's_moment_μB": 0, "highest_filled_orbital": {"eV": 0.27, "percent_on_the_guest": 0}, "lowest_empty_orbital": {"eV": 4.98, "percent_on_the_guest": 2}}}}, "HSE06": {"moments_and_shares": "Hirshfeld's and Voronoi's, in our DFT code", "nearest_atoms_of_the_replaced_atom_Å": {"O": [2.28, 2.28, 2.28, 2.28, 2.28, 2.28]}, "by_charge": {"+3": {"is_settled": false, "nearest_atoms_Å": {"O": [1.63, 1.64, 1.65, 1.94, 2.75, 2.77]}, "guest_off_its_site_Å": 0.93, "largest_move_of_a_host_atom_Å": 2.07, "the_cell's_moment_μB": 0, "highest_filled_orbital": {"eV": -0.08, "percent_on_the_guest": 0}, "lowest_empty_orbital": {"eV": 4.87, "percent_on_the_guest": 1}}, "+2": {"is_settled": false, "nearest_atoms_Å": {"O": [1.64, 1.65, 1.68, 1.87, 2.69], "Y": [2.8]}, "guest_off_its_site_Å": 0.9, "largest_move_of_a_host_atom_Å": 1.71, "the_cell's_moment_μB": 1, "moment_on_the_guest_μB": 0.01, "highest_filled_orbital": {"eV": 0.08, "percent_on_the_guest": 0}, "lowest_empty_orbital": {"eV": 2.48, "percent_on_the_guest": 1}}, "+1": {"is_settled": false, "nearest_atoms_Å": {"O": [1.71, 1.72, 1.72, 1.79, 2.61], "Y": [2.89]}, "guest_off_its_site_Å": 0.73, "largest_move_of_a_host_atom_Å": 1.6, "the_cell's_moment_μB": 0, "highest_filled_orbital": {"eV": 0.49, "percent_on_the_guest": 1}, "lowest_empty_orbital": {"eV": 5.22, "percent_on_the_guest": 1}}, "-1": {"is_settled": false, "nearest_atoms_Å": {"O": [1.6, 1.6, 1.62, 3.3], "Y": [2.74, 2.8]}, "guest_off_its_site_Å": 1.07, "largest_move_of_a_host_atom_Å": 0.35, "the_cell's_moment_μB": 0, "highest_filled_orbital": {"eV": 0.24, "percent_on_the_guest": 0}, "lowest_empty_orbital": {"eV": 6.01, "percent_on_the_guest": 1}}}}, "DD-RSH-CAM": {"moments_and_shares": "Hirshfeld's and Voronoi's, in our DFT code", "nearest_atoms_of_the_replaced_atom_Å": {"O": [2.28, 2.28, 2.28, 2.28, 2.28, 2.28]}, "by_charge": {"+3": {"is_settled": false, "nearest_atoms_Å": {"O": [1.63, 1.63, 1.65, 1.96, 2.78], "Y": [2.77]}, "guest_off_its_site_Å": 0.95, "largest_move_of_a_host_atom_Å": 2.1, "the_cell's_moment_μB": 0, "highest_filled_orbital": {"eV": -0.08, "percent_on_the_guest": 0}, "lowest_empty_orbital": {"eV": 6.49, "percent_on_the_guest": 0}}, "+2": {"is_settled": false, "nearest_atoms_Å": {"O": [1.62, 1.64, 1.66, 1.88, 2.72], "Y": [2.77]}, "guest_off_its_site_Å": 0.94, "largest_move_of_a_host_atom_Å": 1.75, "the_cell's_moment_μB": 1, "moment_on_the_guest_μB": 0.0, "highest_filled_orbital": {"eV": 0.14, "percent_on_the_guest": 0}, "lowest_empty_orbital": {"eV": 4.89, "percent_on_the_guest": 1}}, "0": {"is_settled": false, "nearest_atoms_Å": {"O": [1.58, 1.59, 1.6, 3.25], "Y": [2.7, 2.77]}, "guest_off_its_site_Å": 1.12, "largest_move_of_a_host_atom_Å": 0.36, "the_cell's_moment_μB": 1, "moment_on_the_guest_μB": 0.0, "highest_filled_orbital": {"eV": 0.13, "percent_on_the_guest": 0}, "lowest_empty_orbital": {"eV": 4.41, "percent_on_the_guest": 1}}, "-1": {"is_settled": false, "nearest_atoms_Å": {"O": [1.59, 1.6, 1.61, 3.27], "Y": [2.72, 2.78]}, "guest_off_its_site_Å": 1.1, "largest_move_of_a_host_atom_Å": 0.39, "the_cell's_moment_μB": 0, "highest_filled_orbital": {"eV": 0.29, "percent_on_the_guest": 0}, "lowest_empty_orbital": {"eV": 7.47, "percent_on_the_guest": 1}}}}}, "structure": {"host": {"relaxed_in": "r²SCAN", "relaxed_by": "our DFT code", "cell": {"a": 10.609}, "sites": [["Y", "8a", 0, 0, 0], ["Y", "24d", 0.2826, 0, 0.25], ["O", "48e", 0.0983, 0.1408, 0.6299]], "starting_structure": "a measured one from the Crystallography Open Database"}, "defect_in_r²SCAN": {"supercell_vectors_Å": [[0.0, 0.0, -10.609], [0.0, 10.609, 0.0], [10.609, 0.0, 0.0]], "the_16_nearest_atoms_from_the_guest_by_charge_Å": {"+3, not settled": [["O", -1.19, -1.13, 0.15], ["O", -0.67, 1.42, 0.5], ["O", 1.42, -0.74, 0.41], ["O", 0.29, 0.42, -1.86], ["O", 1.45, 1.36, -1.93], ["O", -0.91, 1.12, -2.38], ["Y", -2.12, 0.14, 1.82], ["Y", 0.21, -2.49, 1.41], ["O", -0.83, -1.34, 3.06], ["Y", -2.35, 2.44, -0.79], ["Y", 0.23, 2.77, 2.09], ["O", 1.59, 1.18, 2.95], ["Y", 3.16, 0.2, 1.75], ["Y", 2.96, -2.15, -0.76], ["Y", -2.43, -2.77, -0.88], ["O", -1.28, 1.53, 3.39]], "+2, not settled": [["O", -1.15, 0.24, -1.19], ["O", -0.7, 0.6, 1.41], ["O", 1.44, 0.6, -0.69], ["O", 0.64, -1.66, 0.28], ["O", 1.09, -2.25, -0.96], ["Y", 0.12, 1.91, -2.11], ["Y", -2.48, 1.5, 0.23], ["O", -1.44, -2.31, 1.4], ["Y", 2.43, -0.68, -2.38], ["O", -1.36, 3.16, -0.83], ["Y", 2.76, 2.21, 0.25], ["Y", -2.12, -0.79, 2.84], ["Y", 0.17, 1.85, 3.15], ["O", 1.19, 3.1, 1.59], ["Y", -2.8, -0.79, -2.38], ["O", 1.2, 0.74, -3.7]], "0, not settled": [["O", 0.34, -0.61, 1.43], ["O", 0.42, 1.4, -0.65], ["O", 0.06, -1.18, -1.1], ["Y", 1.69, -2.14, 0.19], ["Y", 1.31, 0.22, -2.46], ["O", -2.57, 1.43, -1.41], ["O", -2.7, -1.26, 1.42], ["O", 2.92, -0.85, -1.3], ["O", -2.24, 1.93, 1.69], ["Y", 1.96, 0.24, 2.84], ["O", 2.82, 1.58, 1.26], ["Y", -1.05, -2.34, 2.43], ["Y", 1.62, 3.17, 0.25], ["Y", -1.06, 2.82, -2.05], ["Y", -1.03, -2.38, -2.72], ["O", 3.21, -1.3, 1.6]], "-1, not settled": [["O", 0.35, -0.63, 1.43], ["O", 0.44, 1.39, -0.67], ["O", 0.06, -1.19, -1.1], ["Y", 1.69, -2.15, 0.19], ["Y", 1.32, 0.21, -2.47], ["O", -2.55, 1.42, -1.47], ["O", -2.7, -1.28, 1.42], ["O", 2.92, -0.88, -1.31], ["O", -2.25, 1.92, 1.73], ["O", 2.8, 1.57, 1.25], ["Y", 1.96, 0.22, 2.83], ["Y", -1.05, -2.34, 2.42], ["Y", 1.62, 3.16, 0.24], ["Y", -1.05, 2.81, -2.06], ["Y", -1.02, -2.4, -2.73], ["O", 3.22, -1.32, 1.59]]}}}, "notes": {"on all the methods": ["Charges from +3 to −1 were calculated, in a supercell of 80 atoms whose images lie 10.6 Å apart. There, at one mean-value k-point, away from Γ, VASP relaxed 129 defect structures with PBEsol, and then, with r²SCAN, the best at each charge that the defect held. A relaxation stops, often at its first step in the second functional, once it is predicted to gain under 4 meV more in the first or 8 meV in the second (16 after its first step), and that gain is counted. One that runs out of steps may have up to 50 meV left. The size correction (after Kumagai and Oba) uses a static permittivity of 12.8. Of the structures in PBEsol, 60 began from random distortions on the reported site, at charges of +3, +2, +1, 0 and −1, and ten of these came to no usable end. Where PBEsol left other forms near the best there, the lowest few were relaxed in r²SCAN too. Last, seven in PBEsol began from the best structure of a nearby charge. That stage found no clearly lower state that is counted. Each of two sites of Y had its own search through the charges. The numbers here are for the site Y1, on which the defect costs least in r²SCAN, to within 0.05 eV, at a charge of 0.", "The levels on the other site are only for information, and are from r²SCAN's energies in the first supercell, counted from HSE06's valence-band top. On Y2 it costs 0.06 eV more in mid-gap, and has (+3/+2) at 0.72 eV; (+2/0) unsettled at 1.03 eV; (0/−1) at 1.54 eV.", "Only the nearest neighbours are listed, so longer bonds may be left out.", "An element's sites are numbered in the order in which the structure lists them.", "Every value leaves out spin–orbit coupling, which in r²SCAN hardly changes the host's gap.", "The host was relaxed with its symmetry kept. On a coarser k-mesh that both codes took, VASP's gap with the supercell's PAW files differs from our DFT code's in HSE06 by −0.007 eV (−0.1%), and in DD-RSH-CAM by −0.018 eV (−0.3%).", "DD-RSH-CAM's share of exact exchange comes from the electronic permittivity in r²SCAN, and wasn't made self-consistent. Fitted to the screening in the random-phase approximation on r²SCAN's bands, its inverse range is 1.37 Å⁻¹.", "The search can still miss a lower structure. In 91 settled defects of a random sample, twelve further random starting structures at each charge that they held lowered the least energy at some Fermi level by over 0.1 eV in 11, in r²SCAN's first supercell. The median of those falls was 0.4 eV (17% of the gap), and the largest 1.9 eV. Counting unstable charges too, 27 of 424 states fell by over 0.1 eV. This record's values include no such further random structures.", "To scale any error here, 0.1 eV is 1.8% of this crystal's gap in HSE06. The tests and other runs of ours that the methods' notes cite mostly used earlier builds of the programs."], "on r²SCAN": ["Aligned by the mean electrostatic potential, HSE06's valence-band top lies 0.74 eV below r²SCAN's, and its conduction-band bottom 0.24 eV above r²SCAN's, whose gap is 4.67 eV with the supercell's settings. Unless it is said below, a deep level stays put while those edges move, so its depth changes by that edge's shift.", "With r²SCAN, VASP also relaxed the states that are stable or nearly so in a larger supercell, of 160 atoms whose images lie 15.0 Å apart, and corrected them likewise. That changed their energies by +0.04 eV at +3, +0.05 eV at +2, 0.00 eV at +1, −0.02 eV at 0 with the hole trapped and +0.02 eV at −1. The results include those changes, while the structures and the relaxation that follows a capture are the first cell's. Any other charge takes the change of the nearest one that was repeated without a trapped carrier. Counting from the valence-band top, the first cell alone gave (+3/+2) at 0.72 eV; (+2/0) unsettled at 0.91 eV; (0/−1) at 1.49 eV.", "The charges' crossing (+2/−1) lies 1.10 eV above the valence-band top. At the level (0/−1) the hole is localised on a single O (one with 3 Y neighbours). Its energy is taken from the orbital that it empties, in the distorted cell with that orbital filled, since r²SCAN would spread it out, and moves with the valence-band top from r²SCAN to HSE06.", "At a charge of −1, it has 3 O at 1.61 Å, where Y had 6 O at 2.28 Å (of which 3 O are now 3.27 to 3.43 Å away), and lies 1.1 Å off the site. At a charge of +2, with one unpaired electron and 71% of the atoms' spin on two O, it has 4 O at 1.67 to 1.80 Å, where Y had 6 O at 2.28 Å (of which 2 O are now 2.67 to 3.06 Å away), and lies 0.8 Å off the site, and one O atom has moved 1.7 Å towards the defect's site, and two O have formed a bond of 1.44 Å. At a charge of +3, it has 4 O at 1.65 to 1.93 Å, where Y had 6 O at 2.28 Å (of which 2 O are now 2.78 Å away), and lies 0.9 Å off the site, and one O atom has moved 2.0 Å towards the defect's site, and two O have formed a bond of 1.48 Å. At a charge of 0 the defect has the localised hole. 74% of its orbital is on one O. The O's 3 bonds to Y, of 2.14 to 2.24 Å, lengthen by 0.13 Å.", "At a charge of 0 the defect can capture an electron from the conduction-band bottom, which frees 4.12 eV. The atoms then move, by 2.3 amu^½ Å in mass-weighted distance, and give 1.09 eV to phonons, so the emission peaks at 3.03 eV. Of that relaxation, 0.33 eV is the correction for the cell's size, mostly for the ions' polarisation beyond it. The motion and its forces are only those within the cell. By the forces that set off that motion, the phonons' mean energy is 50 meV, and so the Huang–Rhys factor is 22. That makes the band 0.55 eV wide at half its height in the cold, and 0.63 eV at 300 K. The two states' parabolas cross 2.1 eV up, which is the classical barrier to capture without light. Any error in HSE06's gap passes into these energies. Stiff modes rule the phonons' mean energy, so the Huang–Rhys factor is a lower bound. The electron is taken from its band's edge, though by this method it first traps itself in this crystal, by perhaps 0.41 eV, which would lower the zero-phonon line by as much. In our tests of an earlier version of this method in GaN, emission peaks were 0.15 to 0.9 eV too low, or 4 to 26% of its gap.", "The closed shell at a charge of +1 came out unstable beside a stable open one, from whose structure it may not have been started. So a lower form or spin of it may have been missed, and its energy and levels aren't settled. By this method a hole also traps itself in the perfect crystal, by 0.51 eV, so no more than the rest of its depth binds it to the defect.", "These numbers aren't settled, and are only for information. The charges that came out stable are +3, +2, 0 and −1. With the Fermi level at the valence-band top, the formation energy came out at 2.90 eV at a charge of +1. Counted from the valence-band top, the runs put the level (+2/0) at 0.88 eV.", "O₂ is taken as no richer than at 1000 K and 1 bar, and all else is at 0 K. With the Fermi level less than 0.52 eV below the conduction-band bottom its energy is below zero, so it would form until it had pushed the Fermi level back.", "The level (+3/+2) lies inside r²SCAN's own valence band, and would leave the gap if it moved with that edge to HSE06's. Its structure at a charge of +1 isn't described here, and may differ by bonds that are broken or made. HSE06 often makes so wide a gap too narrow, by a few tenths of an eV or, in the widest, by over 2 eV, so levels may lie further from one edge or both than is given, and one just inside the true gap may be missed. The edges' error also passes into the formation energies of charged states, and of those with a shallow or localised carrier.", "At a charge of +3 or +2, some of the holes are in a bond between the host's own O atoms. In r²SCAN the lowest such bond that we found in the perfect crystal, calculated likewise, has its own level (+2/0) 0.32 eV above the valence-band top. The perfect crystal wasn't tried with several such bonds, which may attract each other, so a level at which a second one forms may still be the host's.", "The chemical potentials rest on energies at 0 K in r²SCAN, by our DFT code, of the elements, the host and any competing phases, each relaxed within its symmetry and searched for lower magnetic states in small cells. Those phases were picked from lists of known and predicted crystals by earlier calculations and learned potentials' estimates, so one may have been missed. Unmeasured cells that seem to be only the host with a little of the guest weren't counted.", "Between the charges +3 and +2 this Be's Bader charge changes by only 0.01 e, so the carriers that make that difference probably lie mostly on the host's atoms.", "Between the charges +2 and −1 this Be's Bader charge changes by only 0.01 e, so the carriers that make that difference probably lie mostly on the host's atoms.", "This Be has no valence electron left to give once the defect's charge is −1, so at +3 the further holes are on the host's atoms."], "on HSE06": ["Our DFT code then relaxed the perfect cell and six of the defect's structures in HSE06, on the same lattice. The perfect cell's atoms hardly moved. The valence-band top and the gap of 5.65 eV are HSE06's by our DFT code for the crystal's own cell, whose atoms were relaxed likewise, but on a k-mesh and with its symmetry kept. That hardly changed the gap.", "The study in r²SCAN has these doubts. The closed shell at a charge of +1 came out unstable beside a stable open one, from whose structure it may not have been started. So a lower form or spin of it may have been missed, and its energy and levels aren't settled. By this method a hole also traps itself in the perfect crystal, by 0.51 eV, so no more than the rest of its depth binds it to the defect. The hybrid started only from its structures, so a level beside a charge of +1 isn't settled here either.", "At each structure's end our DFT code searched for a lower electronic state, with the net spin free. The atoms were held in that search, so it can miss a state that is lower only once they have moved. For the states that count it found none more than 0.03 eV lower.", "With r²SCAN, VASP also relaxed the states that are stable or nearly so in a larger supercell, of 160 atoms whose images lie 15.0 Å apart, and corrected them likewise. That changed their energies by +0.04 eV at +3, +0.05 eV at +2, 0.00 eV at +1, −0.02 eV at 0 and +0.02 eV at −1. HSE06 wasn't run in that cell, and its energies at those charges are given the same changes. Any other charge takes the change of the nearest one that was repeated without a trapped carrier. Where its own hole is spread and not trapped, that state takes the change of the one without it.", "As the Fermi level rises through the gap, the defect's charge seems to go from +3 to +2, then +1, then −1. (+3/+2) lies 0.97 eV above the valence-band top and 4.68 eV below the conduction-band bottom. (+2/+1) isn't settled, and came out 1.07 eV above the valence-band top and 4.58 eV below the conduction-band bottom. (+1/−1) isn't settled, and came out 1.20 eV above the valence-band top and 4.45 eV below the conduction-band bottom. It takes more than one electron at once, but there the charge 0 lies 0.03 eV higher, so near that a negative U isn't shown.", "Counting from the valence-band top, the study from r²SCAN's energies, in the same gap, has (+3/+2) at 0.73 eV; (+2/0) unsettled at 0.88 eV; (0/−1) at 1.53 eV. That study's energy at a charge of 0 isn't plain r²SCAN's, whose self-interaction tends to spread a carrier. The trapped hole's energy is taken from its orbital, as calculated in the same structure without that carrier. Not all of that study's levels are settled.", "At a charge of −1, it has 3 O at 1.61 Å, where Y had 6 O at 2.28 Å (of which 3 O are now 3.30 to 3.46 Å away), and lies 1.1 Å off the site. At a charge of +1, it has 4 O at 1.71 to 1.79 Å, where Y had 6 O at 2.28 Å (of which 2 O are now 2.61 to 3.33 Å away), and lies 0.7 Å off the site, and one O atom has moved 1.6 Å towards the defect's site, and two O have formed a bond of 1.48 Å. At a charge of +2, with one unpaired electron and 85% of the atoms' spin on two O, it has 4 O at 1.64 to 1.87 Å, where Y had 6 O at 2.28 Å (of which 2 O are now 2.69 to 3.22 Å away), and lies 0.9 Å off the site, and one O atom has moved 1.7 Å towards the defect's site, and two O have formed a bond of 1.32 Å. At a charge of +3, it has 4 O at 1.63 to 1.94 Å, where Y had 6 O at 2.28 Å (of which 2 O are now 2.76 Å away), and lies 0.9 Å off the site, and one O atom has moved 2.1 Å towards the defect's site, and two O have formed a bond of 1.43 Å.", "The defect's own relaxation in HSE06 gained 0.11 eV at +3, 0.22 eV at +2, 0.05 eV at +1, 0.02 eV at 0 and 0.01 eV at −1. With self-interaction taken out, the study in r²SCAN traps a hole 1.53 eV from the valence-band top, at a charge of 0. Methods can differ by half an eV or more on such a carrier, even on one structure.", "The following capture's numbers are only for information, and aren't settled, since one of its two states isn't counted as stable. At a charge of 0 the defect can capture an electron from the conduction-band bottom, which frees 4.48 eV. Of that relaxation, 0.33 eV is the correction for the cell's size, mostly for the ions' polarisation beyond it. The motion and its forces are only those within the cell. By the forces that set off that motion, the phonons' mean energy is 48 meV, and so the Huang–Rhys factor is 27. That makes the band 0.59 eV wide at half its height in the cold, and 0.69 eV at 300 K. The two states' parabolas cross 2.0 eV up, which is the classical barrier to capture without light. Any error in HSE06's gap passes into these energies. This capture is at the level (0/−1), 1.18 eV above the valence-band top and 4.48 eV below the conduction-band bottom. That isn't among the levels above, since the state at a charge of 0 misses being stable by 0.03 eV where it comes nearest. In that state, with one unpaired electron and 82% of the atoms' spin on one O, it has 3 O at 1.60 Å, where Y had 6 O at 2.28 Å (of which 3 O are now 3.31 to 3.42 Å away), and lies 1.1 Å off the site.", "HSE06 often makes so wide a gap too narrow, by a few tenths of an eV or, in the widest, by over 2 eV, so levels may lie further from one edge or both than is given, and one just inside the true gap may be missed.", "The search can miss holes that are trapped on separate anions, and the hybrid was given a further start for them only where its notes say so, on one choice of atoms. So a state with several holes may lie lower than any here, by some tenths of an eV or more, which would move or add levels on the valence band's side.", "At a charge of +3, some of the holes are in a bond between the host's own O atoms. In HSE06 the lowest such bond that we found in the perfect crystal, calculated likewise, has its own level (+2/0) 0.46 eV above the valence-band top. The perfect crystal wasn't tried with several such bonds, which may attract each other, so a level at which a second one forms may still be the host's.", "This Be has no valence electron left to give once the defect's charge is −1, so at +1 and +3 the further holes are on the host's atoms."], "on DD-RSH-CAM": ["Our DFT code then relaxed the perfect cell and seven of the defect's structures in DD-RSH-CAM, on the same lattice. The perfect cell's atoms moved by up to 0.01 Å, which gained 0.03 eV, and the defect's structures were given the same moves beforehand. The valence-band top and the gap of 7.08 eV are DD-RSH-CAM's by our DFT code for the crystal's own cell, whose atoms were relaxed likewise, but on a k-mesh and with its symmetry kept. That hardly changed the gap. DD-RSH-CAM's share of exact exchange falls from 100% at short range to 27% at long range, which is the inverse of the crystal's electronic permittivity, and is half way between at 0.3 Å.", "The study in r²SCAN has these doubts. The closed shell at a charge of +1 came out unstable beside a stable open one, from whose structure it may not have been started. So a lower form or spin of it may have been missed, and its energy and levels aren't settled. By this method a hole also traps itself in the perfect crystal, by 0.51 eV, so no more than the rest of its depth binds it to the defect. But for a further hole, the hybrid started only from its structures, so a level beside a charge of +1 isn't settled here either.", "At each structure's end our DFT code searched for a lower electronic state, with the net spin free. The atoms were held in that search, so it can miss a state that is lower only once they have moved. For the states that count it found none more than 0.03 eV lower.", "At a charge of +1 the defect was also relaxed from this hybrid's state at a charge of 0, with a further hole put on another O nearby, which gave the state that counts, whose gain on relaxing is from there. It takes the larger supercell's change at 0, whatever is said of its own charge.", "With r²SCAN, VASP also relaxed the states that are stable or nearly so in a larger supercell, of 160 atoms whose images lie 15.0 Å apart, and corrected them likewise. That changed their energies by +0.04 eV at +3, +0.05 eV at +2, 0.00 eV at +1, −0.02 eV at 0 and +0.02 eV at −1. DD-RSH-CAM wasn't run in that cell, and its energies at those charges are given the same changes. Any other charge takes the change of the nearest one that was repeated without a trapped carrier. Where its own hole is spread and not trapped, that state takes the change of the one without it.", "As the Fermi level rises through the gap, the defect's charge seems to go from +3 to +2, then 0, then −1. (+3/+2) lies 1.97 eV above the valence-band top and 5.11 eV below the conduction-band bottom. (+2/0) isn't settled, and came out 2.10 eV above the valence-band top and 4.98 eV below the conduction-band bottom. It takes more than one electron at once, but there the charge +1 lies 0.01 eV higher, so near that a negative U isn't shown. (0/−1) lies 2.55 eV above the valence-band top and 4.53 eV below the conduction-band bottom.", "Counting from the valence-band top, the study from r²SCAN's energies, in HSE06's gap of 5.7 eV, has (+3/+2) at 0.73 eV; (+2/0) unsettled at 0.88 eV; (0/−1) at 1.53 eV. That puts (+3/+2) 4.93 eV and (0/−1) 4.12 eV below HSE06's conduction-band bottom. That study's energy at a charge of 0 isn't plain r²SCAN's, whose self-interaction tends to spread a carrier. The trapped hole's energy is taken from its orbital, as calculated in the same structure without that carrier. Not all of that study's levels are settled.", "At a charge of −1, it has 3 O at 1.60 Å, where Y had 6 O at 2.28 Å (of which 3 O are now 3.36 to 3.55 Å away), and lies 1.1 Å off the site. At a charge of 0, with one unpaired electron and 89% of the atoms' spin on one O, it has 3 O at 1.59 Å, where Y had 6 O at 2.28 Å (of which 3 O are now 3.38 to 3.45 Å away), and lies 1.1 Å off the site. At a charge of +2, with one unpaired electron and 91% of the atoms' spin on two O, it has 4 O at 1.62 to 1.88 Å, where Y had 6 O at 2.28 Å (of which 2 O are now 2.72 to 3.30 Å away), and lies 0.9 Å off the site, and one O atom has moved 1.7 Å towards the defect's site, and two O have formed a bond of 1.30 Å. At a charge of +3, it has 4 O at 1.63 to 1.96 Å, where Y had 6 O at 2.28 Å (of which 2 O are now 2.78 Å away), and lies 1.0 Å off the site, and one O atom has moved 2.1 Å towards the defect's site, and two O have formed a bond of 1.40 Å.", "The defect's own relaxation in DD-RSH-CAM gained 0.24 eV at +3, 0.51 eV at +2, 0.43 eV at +1, 0.07 eV at 0 and 0.05 eV at −1. With self-interaction taken out, the study in r²SCAN traps a hole 1.53 eV from the valence-band top, at a charge of 0. Methods can differ by half an eV or more on such a carrier, even on one structure.", "At a charge of 0 the defect can capture an electron from the conduction-band bottom, which frees 4.53 eV. The atoms then move, by 2.6 amu^½ Å in mass-weighted distance, and give 1.37 eV to phonons, so the emission peaks at 3.16 eV. Of that relaxation, 0.34 eV is the correction for the cell's size, mostly for the ions' polarisation beyond it. The motion and its forces are only those within the cell. By the forces that set off that motion, the phonons' mean energy is 49 meV, and so the Huang–Rhys factor is 28. That makes the band 0.61 eV wide at half its height in the cold, and 0.71 eV at 300 K. The two states' parabolas cross 1.8 eV up, which is the classical barrier to capture without light. Any error in DD-RSH-CAM's gap passes into these energies. Stiff modes rule the phonons' mean energy, so the Huang–Rhys factor is a lower bound. This hybrid's light, as it's calculated here, wasn't checked against measurement.", "In our tests on oxides of Zn, Cd or main-group metals, DD-RSH-CAM's gap was usually wider than the measured one, in nine of them by 0.7 eV on average. So this gap may be too wide, and levels may lie nearer one edge or both than is given.", "The search can miss holes that are trapped on separate anions, and the hybrid was given a further start for them only where its notes say so, on one choice of atoms. So a state with several holes may lie lower than any here, by some tenths of an eV or more, which would move or add levels on the valence band's side.", "At a charge of +3 or +2, some of the holes are in a bond between the host's own O atoms. In DD-RSH-CAM the lowest such bond that we found in the perfect crystal, calculated likewise, has its own level (+2/0) 1.54 eV above the valence-band top. The perfect crystal wasn't tried with several such bonds, which may attract each other, so a level at which a second one forms may still be the host's.", "This Be has no valence electron left to give once the defect's charge is −1, so at +3 the further holes are on the host's atoms."]}, "run_times": ["HSE06 single point, with a search for lower states, in our DFT code, 2 runs (80 atoms): 225 to 388 s each on 8 vCPUs (AMD EPYC, Intel Xeon).", "HSE06 relaxation, with a search for lower states, in our DFT code, 7 runs (80 atoms): 232 to 2,936 s each on 8 vCPUs (AMD EPYC, Intel Xeon).", "HSE06 band edges of the host in our DFT code (40 atoms): 54 s on 16 vCPUs (AMD EPYC).", "HSE06 relaxation of the host's own cell in our DFT code (40 atoms): 318 s on 8 vCPUs (Intel Xeon).", "HSE06 band edges of the host in our DFT code (40 atoms): 151 s on 8 vCPUs (Intel Xeon).", "DD-RSH-CAM single point, with a search for lower states, in our DFT code, 2 runs (80 atoms): 393 to 528 s each on 8 vCPUs (AMD EPYC).", "DD-RSH-CAM relaxation, with a search for lower states, in our DFT code, 8 runs (80 atoms): 414 to 6,634 s each on 8 vCPUs (AMD EPYC, Intel Xeon).", "DD-RSH-CAM band edges of the host in our DFT code (40 atoms): 93 s on 16 vCPUs (AMD EPYC).", "DD-RSH-CAM relaxation of the host's own cell in our DFT code (40 atoms): 278 s on 8 vCPUs (AMD EPYC).", "DD-RSH-CAM band edges of the host in our DFT code (40 atoms): 675 s on 8 vCPUs (Intel Xeon).", "HSE06 single point of a reference in our DFT code, 2 runs (2 atoms): 10 to 32 s each on 8 vCPUs (AMD EPYC).", "r²SCAN single point, with a search for lower states, in our DFT code, 5 runs (80 atoms): 51 to 299 s each on 8 vCPUs (AMD EPYC, Intel Xeon).", "r²SCAN single point of a reference in our DFT code, 2 runs (2 atoms): 3 to 11 s each on 8 vCPUs (AMD EPYC, Intel Xeon).", "G₀W₀ of the host in our DFT code (40 atoms): 73 s on 16 vCPUs (Intel Xeon).", "G₀W₀ of a doped supercell in our DFT code (80 atoms): 98 s on 16 vCPUs (AMD EPYC)."]}